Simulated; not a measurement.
{"material": "amorphous As₃₅Ge₁₅Se₅₀", "nominal_atomic_percent": {"As": 35.0, "Ge": 15.0, "Se": 50.0}, "how_its_cells_were_made": "A learned potential (a NEP) cooled 6 melts of about 100 atoms (starting temperature 1200 K) at 0.7 K/ps, under 0.3 GPa, and another, PET-MAD, annealed them. VASP, in r²SCAN+rVV10 without spin, then relaxed each glass's atoms and volume at 0 K. The melts were cooled under a load, which was chosen to bring six trial glasses near their measured densities. So fast a quench leaves more disorder than a real glass has, and the composition may really crystallise or unmix.", "cell": "Number 3 of 6. One cell's values scatter about the glass's.", "atoms_in_the_cell": {"As": 34, "Ge": 15, "Se": 49}, "structure": {"method": "A learned potential's quench, last relaxed in r²SCAN+rVV10 by our DFT code.", "cubic_cell_side_angstrom": 14.091, "positions_angstrom": {"As": [[2.42, 11.35, 9.76], [9.05, 1.27, 0.38], [5.21, 5.69, 7.05], [2.82, 7.29, 8.74], [10.29, 2.35, 12.63], [11.41, 0.98, 3.36], [1.01, 12.53, 0.6], [0.05, 12.47, 2.94], [4.3, 12.93, 9.79], [1.3, 1.66, 9.64], [11.15, 4.68, 4.15], [13.68, 0.72, 2.47], [2.98, 0.5, 11.1], [8.3, 10.16, 12.77], [13.41, 0.22, 0.04], [9.47, 4.51, 13.63], [12.56, 0.79, 5.65], [11.01, 8.67, 3.12], [12.1, 4.46, 10.53], [13.26, 7.2, 12.89], [8.08, 11.89, 0.43], [13.12, 4.74, 12.79], [8.27, 2.14, 11.19], [7.24, 13.94, 13.36], [11.04, 10.32, 6.37], [5.34, 4.28, 3.95], [4.71, 3.1, 6.01], [8.2, 1.57, 3.39], [7.64, 11.02, 8.02], [2.24, 1.73, 13.78], [4.42, 9.18, 8.43], [4.67, 2.39, 13.41], [5.81, 2.12, 2.84], [2.3, 3.65, 6.61]], "Ge": [[3.13, 10.87, 4.94], [2.43, 5.03, 0.08], [0.9, 5.22, 3.34], [6.21, 13.22, 5.38], [1.49, 11.72, 7.49], [13.87, 13.77, 9.59], [10.92, 1.24, 8.43], [10.95, 9.38, 8.64], [7.61, 4.52, 4.97], [13.9, 7.55, 10.56], [3.13, 7.81, 2.86], [5.96, 9.94, 11.89], [5.99, 9.02, 0.99], [10.37, 6.26, 10.87], [12.18, 11.47, 1.91]], "Se": [[2.31, 6.73, 4.77], [13.37, 12.49, 7.65], [0.72, 3.23, 4.89], [7.55, 5.38, 7.22], [11.73, 0.21, 10.42], [9.04, 5.77, 3.53], [10.99, 7.76, 12.62], [1.33, 4.52, 12.09], [2.41, 13.01, 5.69], [2.64, 10.16, 2.72], [8.2, 8.45, 0.36], [6.3, 8.69, 9.89], [13.54, 5.72, 9.09], [1.81, 3.33, 1.58], [5.33, 8.11, 6.55], [4.56, 0.92, 4.57], [4.6, 8.54, 13.25], [4.45, 5.58, 9.3], [12.6, 6.18, 2.98], [5.48, 7.52, 2.75], [7.24, 13.54, 7.46], [8.3, 5.39, 11.66], [8.65, 9.91, 6.14], [10.32, 11.08, 3.3], [11.9, 8.34, 5.37], [4.62, 2.25, 10.99], [7.78, 13.35, 3.61], [0.72, 12.28, 11.21], [5.9, 11.37, 1.37], [7.62, 3.27, 0.48], [2.46, 1.44, 7.58], [8.43, 2.4, 5.6], [5.52, 10.91, 5.18], [11.63, 12.69, 14.0], [9.53, 11.2, 9.49], [13.08, 9.62, 9.71], [12.49, 2.6, 7.28], [4.7, 4.81, 13.62], [1.75, 9.59, 6.42], [4.8, 12.04, 12.01], [1.85, 7.21, 0.89], [9.07, 2.61, 9.0], [9.83, 7.28, 8.79], [2.94, 13.93, 1.02], [8.26, 13.81, 11.21], [12.81, 9.21, 1.59], [10.51, 13.9, 6.57], [2.15, 7.95, 10.92], [11.37, 3.14, 2.32]]}}, "density": {"method": "The volume that VASP's r²SCAN+rVV10 gave after the learned potential's quench.", "known_error": "It was about 4% under the measured density in 32 chalcogenide glasses and films.", "g_per_cm3": 4.46}, "thermal_conductivity": {"method": "Calculated by the harmonic theory of Allen and Feldman, in r²SCAN+rVV10 without spin, by our plane-wave PAW DFT code. That relaxed the cell's atoms again at its volume, to 0.003 eV/Å, and found its force constants by perturbation theory, at 300 eV and Γ. They were interpolated to 4×4×4 wavevectors, with the long-ranged forces of the Born charges. A mode's diffusivity sums its couplings to the others by the heat flux, and we gave that sum's delta function a Gaussian's standard deviation of 0.43 meV, which is four spacings of the lower half of the modes. The modes have Bose–Einstein statistics, and the structure is frozen at every temperature. Anharmonicity, the long free paths of sound waves, any electrons' heat and a film's interfaces are left out.", "known_error": "It usually reads low, and it failed its check on changes. For about 35 chalcogenide glasses and films at room temperature, it gave a median of about 0.75 of the measured value, and 0.6 to 1.15 for eight in ten. Most bulk selenides read about 0.7, as did Ge₂Sb₂Te₅, the best-measured film, while one laboratory's films and two Te-rich glasses mostly read high. It followed the changes among bulk Ge–Ga–Se glasses, but among like tellurides it did worse than assuming none. Other temperatures are unchecked, and many such glasses soften or crystallise below 600 K.", "at_300_k_w_per_m_k": 0.154, "along_x_y_and_z_at_300_k_w_per_m_k": [0.147, 0.175, 0.141], "by_temperature_w_per_m_k": {"100 K": 0.138, "150 K": 0.147, "200 K": 0.151, "250 K": 0.153, "300 K": 0.154, "400 K": 0.155, "500 K": 0.156, "600 K": 0.156}}, "dielectric_response": {"method": "Perturbation theory in r²SCAN+rVV10 by our DFT code, on one shifted k-point, with the ions' part from the harmonic modes at Γ. One soft mode can dominate that part in a cell.", "known_error": "These weren't checked against measurements, and defect levels in a quenched cell's gap can inflate them. In 99 chalcogenide cells the electronic constant was a median 6% above that of a method in VASP, and the static one 9%. In this cell, the program warned that the k-points may be too few for this response.", "electronic_dielectric_constant": 8.3, "static_dielectric_constant": 11.3, "mean_born_charges_e": {"As": 0.85, "Ge": 2.36, "Se": -1.31}}, "run_times": ["r²SCAN+rVV10 relaxation, perturbation theory with a field and Allen–Feldman sums in our DFT code (98 atoms): 975 s on 16 vCPUs (AMD EPYC)."]}